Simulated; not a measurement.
{"formula": "Ti2CoIr2PdAl2", "space_group": "P-4m2", "property": "magnetocrystalline anisotropy and orbital moments", "method": {"name": "r²SCAN with spin–orbit coupling, in the projected form, by second variation, summed by tetrahedra", "program": "dft", "known_error": "On 20 ferromagnetic metals in our tests, given their measured structures and orders, it had the measured easy direction for 16 and the anisotropy constant within a factor of two for 10, but another order can reverse its sign. r²SCAN has no unique form for spins that can tilt. On 60 random magnets with small cells, in the DFT code but with smearing, older PAW data and coarser k-meshes, the spin–orbit part in its multicollinear form, which we trust less, differed from the projected form's by a median of 21%, and had the other sign for 6. In the projected form, second variation came within 10% of self-consistent runs for 56 of the 58 of those that had both."}, "notes": ["In the calculated order, spins are opposed in all of the Co–Co pairs at 4.27 Å and in none at 6.04 Å. The real crystal's pattern can be another.", "With so heavy an element, second variation can be a third off a self-consistent result.", "The anisotropy is for 0 K, and includes the dipolar energy. We haven't tested the orbital moments against measurements.", "An element's sites are numbered as they come in the structure.", "The remaining notes are on the crystal's structure and ground state.", "r²SCAN puts the magnetic metals Cr, Fe and Co too low in energy beside many of their compounds, so one that has been made can seem unstable, most of all where that element is among its competing phases.", "r²SCAN can give a metal moments that are too large, or that the real one lacks, and can choose the wrong order."], "values": {"anisotropy_constant_MJ_per_m3": -1.08, "anisotropy_energy_meV_per_magnetic_atom": -0.76, "easy_plane_at_right_angles_to": "c", "direction_is_clear_of_the_k_point_error": true, "orbital_moments_μB": {"spins along c": {"Co": 0.029, "Ir2": 0.007}, "spins along a": {"Co": 0.031, "Ir2": 0.016}}}, "structure": {"cell": {"a": 4.272, "c": 6.155}, "sites": [["Ti", "2g", 0, 0.5, 0.2403], ["Co", "1a", 0, 0, 0], ["Ir", "1b", 0.5, 0.5, 0], ["Ir", "1d", 0, 0, 0.5], ["Pd", "1c", 0.5, 0.5, 0.5], ["Al", "2g", 0, 0.5, 0.7553]], "relaxed_in": "r²SCAN", "starting_structure": "a calculated one from the Open Quantum Materials Database"}, "ground_state": {"method": "r²SCAN", "program": "dft", "energy_above_hull_meV_per_atom": 14, "magnetic_order": "antiferromagnetic"}, "notes_on_the_results": {"notes": ["Spin–orbit coupling is added to the collinear state by second variation. In r²SCAN the spin moments within atomic spheres are Co ±1.59, Ir2 ±0.08 μB.", "The spins lie in the plane at right angles to c. Along c they cost 0.76 meV per magnetic atom more, so K = −1.08 MJ/m³, to within about 0.09 from the k-points and how they are summed.", "In meV per magnetic atom, the energy along a less that along c is made of −0.73 from spin–orbit coupling in second variation with smearing, −0.03 from removing the smearing and +0.00 from the dipolar fields between the atoms (without a sample's shape). Half the change in each element's spin–orbit energy is Ti +0.06, Co +0.05, Ir −0.79, Pd −0.01, Al −0.01. That splits what two elements cause together equally between them, and would add up to the first part if second order were exact.", "Orbital moments are means over a site's atoms, projected on orthogonalised (Löwdin) atomic orbitals, in second variation, and positive where parallel to the atom's spin.", "The dipolar part is summed over the spin density of the run without spin–orbit coupling. It leaves out each atom's field on itself, taking an atom to be all the points that lie nearest to it.", "In its projected form, r²SCAN sees the spin density only along the direction that is being tested, so a tilt of the spins away from that direction has no exchange field.", "The finest k-mesh has 1,728 points. The directions' energies are summed on it by tetrahedra, which have no smearing but converge more slowly with the k-mesh. The density, the spin and orbital moments and the elements' shares have a Gaussian smearing of 0.1 eV. The PAW data and the cutoff, of 627 eV, are the defaults of the DFT code."]}, "run_times": {"this_property": ["r²SCAN single point (16 atoms, 216 k-points, spin-polarised): 52 s on 8 vCPUs (Intel Xeon).", "NumPy and SciPy, dipolar sum over the spin density: 9 s on 8 vCPUs (Intel Xeon).", "r²SCAN single point with force-theorem magnetic anisotropy, continued from the converged state (16 atoms, 216 k-points, 1,728-point k-mesh for the non-self-consistent bands, spin-polarised): 8.1 min on 8 vCPUs (Intel Xeon).", "Together these used 73 vCPU-minutes."]}}